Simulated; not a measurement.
{"formula": "Sr3Rh7Zn2", "space_group": "R-3m", "property": "relaxed structure and formation energy", "method": {"name": "r²SCAN", "program": "dft", "known_error": "On alloys and other crystals with few anions or none in our tests, it missed measured formation enthalpies by 0.05 eV per atom and volumes by 1.5% on average. Its competing phases and elements may have used any of our builds. Put on one zero, their energies agreed within 0.13 meV per atom in nine of ten, but about one magnetic run in fifty ended in another state."}, "notes": ["A learned potential took the relaxation's first steps, and DFT finished it. No distortion of lower symmetry was looked for, except any that an order of spins or orbitals brings, so the crystal may be unstable against one.", "The hull is built from a list of measured and predicted phases of these elements, in the same method. Most of those were relaxed by a learned potential and then loosely by DFT, which in a few left the potential's cell as it was.", "In our tests the cohesive energies of 22 transition metals missed by 0.4 eV per atom on average, and a compound carries its elements' errors in proportion.", "The states at the Fermi level are averaged over about 0.1 eV.", "A label such as Sr1 counts that element's sites, in the structure's order.", "The formation energy is relative to fcc Sr (ferromagnetic in r²SCAN, unlike the real metal; the moments lower that metal by about 8 meV per Sr atom), fcc Rh and hcp Zn.", "Our list of phases has no other structure of this formula, so none was compared."], "structure": {"cell": {"a": 5.463, "c": 25.179}, "sites": [["Sr", "3a", 0, 0, 0], ["Sr", "6c", 0, 0, 0.1401], ["Rh", "3b", 0, 0, 0.5], ["Rh", "18h", 0.1648, 0.8352, 0.2521], ["Zn", "6c", 0, 0, 0.3347]], "relaxed_in": "r²SCAN", "before_relaxation": {"source": "a calculated one from the Alexandria database", "space_group": "R-3m", "cell": {"a": 5.507, "c": 25.514}, "sites": [["Sr", "3a", 0, 0, 0], ["Sr", "6c", 0, 0, 0.1403], ["Rh", "3b", 0, 0, 0.5], ["Rh", "18h", 0.1649, 0.8351, 0.2519], ["Zn", "6c", 0, 0, 0.3346]]}}, "values": {"formation_energy_eV_per_atom": -0.355, "energy_above_hull_meV_per_atom": 0, "cohesive_energy_eV_per_atom": 4.22, "band_gap_eV": 0.0, "states_at_fermi_level_per_eV_per_atom": 0.75, "unenhanced_sommerfeld_coefficient_mJ_per_K2_per_mol_of_atoms": 1.78, "density_g_per_cm3": 8.53, "volume_Å3_per_atom": 18.08, "magnetic_order": "none", "dimensions_of_bonding": 3, "is_polar": false, "nearest_neighbours_Å": {"Rh–Zn": 2.57, "Rh–Rh": 2.68, "Sr–Rh": 3.11, "Sr–Zn": 3.15}, "neighbours": {"Sr1": "6 Zn at 3.15 Å, 12 Rh at 3.41 Å and 2 Sr at 3.53 Å", "Sr2": "12 Rh (6 at 3.11 and 6 at 3.22 Å) and 4 Sr (3 at 3.43 and 1 at 3.53 Å)", "Rh1": "6 Rh at 2.68 Å and 6 Sr at 3.22 Å [icosahedron]", "Rh2": "2 Zn at 2.57 and 2.60 Å, 5 Rh (1 at 2.68, 2 at 2.70 and 2 at 2.76 Å) and 5 Sr (2 at 3.11, 1 at 3.22 and 2 at 3.41 Å) [icosahedron]", "Zn": "6 Rh (3 at 2.57 and 3 at 2.60 Å), 3 Sr at 3.15 Å and 3 Zn at 3.15 Å"}, "lowest_mixture_of_other_formulas": [{"formula": "SrRh2", "space_group": "Fd-3m", "share_of_atoms": 0.5, "formation_energy_eV_per_atom": -0.278, "structure_is_from": "the Materials Project"}, {"formula": "RhZn", "space_group": "Pm-3m", "share_of_atoms": 0.25, "formation_energy_eV_per_atom": -0.436, "structure_is_from": "the Materials Project"}, {"formula": "Sr2Rh3Zn", "space_group": "R-3m", "share_of_atoms": 0.25, "formation_energy_eV_per_atom": -0.356, "structure_is_from": "Alexandria"}], "energy_above_that_mixture_meV_per_atom": -18}, "notes_on_the_results": {"notes": ["The relaxed crystal is itself among the listed phases, one from Alexandria.", "No lower state came from starting with parallel or opposed spins."]}, "run_times": {"relaxation_and_ground_state": ["The learned potential PET-MAD, first guess at the structure, which DFT may not use (12 atoms): 10 s on 4 vCPUs (AMD EPYC).", "r²SCAN single point, 8 runs (12 atoms): from 8 s (49 k-points, spin-polarised) to 24 s (196 k-points, spin-polarised, light settings) on 4 vCPUs (AMD EPYC), summing to 2.2 min.", "r²SCAN single point, 4 runs (spin-polarised, light settings): from 12 s (24 atoms, 98 k-points) to 22 s (12 atoms, 196 k-points) on 16 vCPUs (AMD EPYC), summing to 65 s.", "r²SCAN relaxation (12 atoms, 196 k-points, 5 steps): 11 s on 16 vCPUs (AMD EPYC).", "r²SCAN single point with band energies (12 atoms, 196 k-points, bands at 150 k-points): 15 s on 16 vCPUs (AMD EPYC).", "Together these used 34 vCPU-minutes."]}}